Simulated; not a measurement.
{"formula": "RhSb3", "space_group": "Im-3", "property": "a first look at the mean thermal expansion and, from orthorhombic up, each axis's", "method": {"name": "quasi-harmonic phonons in a learned potential, starting from the crystal as relaxed in r²SCAN", "program": "the learned potential PET-OMat", "settings": {"potential": "PET-OMat"}, "run_in": "PET-OMat", "by_quantity": ["bulk modulus: PET-OMat, Reuss's bound at 300 K, on a structure that the potential relaxed and DFT didn't", "Grüneisen parameter, linear thermal expansion: PET-OMat, quasi-harmonic to first order, on a structure that the potential relaxed and DFT didn't, at 300 K", "heat capacity: PET-OMat, quasi-harmonic to first order, at constant pressure, on a structure that the potential relaxed and DFT didn't, at 300 K", "mean linear thermal expansion: PET-OMat, quasi-harmonic to first order, on a structure that the potential relaxed and DFT didn't"], "in_general": "The potential, not DFT, relaxes the crystal, whose phonons are calculated with it pulled and pushed. Grüneisen's relation gives the expansion, at the volume of 0 K. A potential's phonons can change erratically with strain. Which axis expands most is often wrong. The potential gives the forces and stresses. Our own scripts relax the crystal and take its compliance and force constants by finite differences, phonopy interpolates those, and the scripts sum over the modes.", "caveats": ["This first-order formula was chosen here over the full quasi-harmonic one because it matched measured expansions better, and this crystal may have been among those compared."]}, "notes": ["Thermal expansion, quasi-harmonic to first order, in the learned potential PET-OMat, which learned PBE. The potential itself relaxed the crystal, to 25.68 Å³ per atom, and every value here is for that structure, which DFT didn't relax. The phonons are on a dense mesh, with the crystal pulled and pushed a little. It leaves out electrons, spins, defects, melting and other changes of phase, and any anharmonicity beyond the modes' shift with strain."], "structure": {"cell": {"a": 9.312}, "sites": [["Rh", "8c", 0.25, 0.25, 0.25], ["Sb", "24g", 0, 0.1543, 0.3397]], "relaxed_in": "r²SCAN", "starting_structure": "a measured one from the Crystallography Open Database"}, "values": {"mean_linear_thermal_expansion_at_300_K_by_a_learned_potential_in_10⁻⁶/K": 8.4, "mean_linear_thermal_expansion_from_300_to_1000_K_by_a_learned_potential_in_10⁻⁶/K": 8.8, "mean_Grüneisen_parameter_at_300_K_by_a_learned_potential": 1.46, "thermal_pressure_coefficient_at_300_K_by_a_learned_potential_in_MPa/K": 2.25, "Reuss_bulk_modulus_at_300_K_by_a_learned_potential_in_GPa": "86.6 (and 90.2 at 0 K without vibrations)", "heat_capacity_at_constant_pressure_at_300_K_by_a_learned_potential_in_J/(K·mol_of_atoms)": 24.1, "thermal_expansion_along_a_at_300_K_by_a_learned_potential_in_10⁻⁶/K": 8.4, "thermal_expansion_along_b_at_300_K_by_a_learned_potential_in_10⁻⁶/K": 8.4, "thermal_expansion_along_c_at_300_K_by_a_learned_potential_in_10⁻⁶/K": 8.4}, "notes_on_the_results": {"notes": ["At 300 K the mean linear coefficient is 8.4 × 10⁻⁶/K. The mean coefficient is 5.7 at 100 K, 7.9 at 200 K, 8.6 at 400 K, 8.7 at 500 K, 8.8 at 700 K, 8.9 at 1000 K and 8.9 at 1300 K, and averages 8.8 from 300 to 1000 K. The modes and the stiffness are kept as at 0 K, so a real crystal's coefficient usually rises further when hot.", "At 300 K the coefficient is the mean Grüneisen parameter, 1.46, times the heat capacity, 1.54 J/(K cm³), over three times the bulk modulus, 88.8 GPa by Reuss's bound, all at the volume that zero-point motion gives at 0 K. The first two multiply to the thermal pressure coefficient, by which the pressure rises at fixed volume: 2.25 MPa/K.", "The lowest third of the modes, at 82 cm⁻¹ on average and with 87% of their kinetic energy on Sb, have a Grüneisen parameter of 0.66, and add 1.3 × 10⁻⁶/K to the mean coefficient. For the middle third (145 cm⁻¹, 88% on Sb) those are 1.67 and 3.2, and for the highest (202 cm⁻¹, 50% on Sb) 2.10 and 3.9.", "Zero-point motion changes the static crystal's volume by +0.32%, and warming to 300 K by a further +0.53%. That takes the bulk modulus from the static crystal's 90.2 GPa to 86.6. The heat capacity at 300 K is 23.9 J/(K·mol of atoms) at constant volume, and 24.1 at constant pressure."]}, "run_times": {"this_calculation": ["The learned potential PET-OMat, relaxation (16 atoms): 10 s on 4 vCPUs (AMD EPYC).", "The learned potential PET-OMat, relaxation, and quasi-harmonic phonons in supercells (16-atom unit cell): 95 s on 4 vCPUs (AMD EPYC).", "Together these used 7.0 vCPU-minutes."]}}